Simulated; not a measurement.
{"formula": "YRu4B4", "space_group": "I4_1/acd", "property": "plasma frequency and Fermi velocity", "method": {"name": "r²SCAN", "program": "The DFT code and BoltzTraP2 26.3.1", "known_error": "In our tests on 28 metals, its plasma frequencies missed the measured ones by 13% in the median and were mostly too high, most of all in the magnets Fe and FeSn, at 1.7 and 2.6 times the measured."}, "notes": ["BoltzTraP2 interpolated the bands from 330 irreducible k-points. The sums over the Fermi surface are at 300 K, without spin–orbit coupling. The plasma frequency is Drude's, unscreened. All electrons are taken to have one mean free path λ, which isn't calculated. Correlations that make electrons heavier are left out."], "values": {"plasma_frequency_eV": 2.2, "rms_fermi_velocity_1e5_m_per_s": 1.62, "resistivity_times_mean_free_path_1e-16_ohm_m2": 17.8, "lowest_plasma_frequency_eV": 1.82, "highest_plasma_frequency_eV": 2.36, "resistivity_times_mean_free_path_along_best_axis_1e-16_ohm_m2": 15.6, "resistivity_times_mean_free_path_along_worst_axis_1e-16_ohm_m2": 24.6}, "structure": {"origin_choice": 2, "cell": {"a": 7.447, "c": 14.992}, "sites": [["Y", "8b", 0, 0.25, 0.125], ["Ru", "32g", 0.1153, 0.102, 0.4366], ["B", "32g", 0.1413, 0.0829, 0.2937]], "relaxed_in": "r²SCAN", "starting_structure": "a measured one from the Crystallography Open Database"}, "ground_state": {"method": "r²SCAN", "program": "dft", "energy_above_hull_meV_per_atom": 0, "magnetic_order": "none"}, "notes_on_the_results": {"notes": ["The plasma frequency is 2.36 eV in the ab plane and 1.82 along c, with a root mean square of 2.20. On their own k-mesh, these sums have 0.81 states per eV and atom at the Fermi level.", "The resistivity times λ is 15.6 × 10⁻¹⁶ Ω m² in the ab plane and 24.6 along c, with a harmonic mean of 17.8."]}, "run_times": {"this_property": ["r²SCAN single point with band energies, 7 runs (36 atoms, 147 k-points): from 19 s (bands at 27 k-points) to 77 s (bands at 320 k-points) on 16 vCPUs (AMD EPYC), summing to 6.4 min.", "BoltzTraP2, band interpolation and Boltzmann transport, 4 runs (36 atoms, 13 bands): from 5 s (27 irreducible k-points) to 5 s (330 irreducible k-points) on 4 vCPUs (Intel Xeon), summing to 20 s.", "Together these used 1.7 vCPU-hours."]}}